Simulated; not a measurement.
{"formula": "Zr12TaIn3", "space_group": "P4/mmm", "property": "Bader charges", "method": {"name": "r²SCAN, with Bader's analysis of the density", "program": "our DFT code", "known_error": "In our tests on over 100 crystals, our DFT code's and VASP's mean charges of an element differed by 0.01 e in the median, and by about 0.3 e at most, in perchlorates, where our DFT code's match a calculation with all the electrons."}, "notes": ["Sites are numbered by element in the order of the structure's list, and are given only where an element's atoms differ by 0.05 e or more.", "A Bader charge is not an oxidation state: in a salt it's usually smaller, and in an alloy it also counts how the atoms share the space.", "Our own script averages the atoms' charges, and gives any maximum of the density on a bond between two like atoms of a non-metal or metalloid to those atoms.", "Electrons between the atoms, as in an electride, count as an atom's unless the density has a maximum there.", "The values leave out spin–orbit coupling."], "structure": {"cell": {"a": 4.462, "c": 17.92}, "sites": [["Zr", "1a", 0, 0, 0], ["Zr", "1b", 0, 0, 0.5], ["Zr", "2g", 0, 0, 0.2524], ["Zr", "4i", 0, 0.5, 0.122], ["Zr", "4i", 0, 0.5, 0.3756], ["Ta", "1c", 0.5, 0.5, 0], ["In", "1d", 0.5, 0.5, 0.5], ["In", "2h", 0.5, 0.5, 0.2497]], "relaxed_in": "r²SCAN", "starting_structure": "a calculated one from the Alexandria database"}, "values": {"mean_charges_e": {"Zr": 0.52, "Ta": -1.8, "In": -1.5}, "charges_of_unlike_sites_e": {"Zr1": 0.69, "Zr2": 0.49, "Zr3": 0.45, "Zr4": 0.56, "Zr5": 0.5}, "mean_basin_volumes_Å3": {"Zr": 19.9, "Ta": 31.0, "In": 28.9}}, "ground_state": {"method": "r²SCAN", "program": "our DFT code", "energy_above_hull_meV_per_atom": 49, "magnetic_order": "none"}, "run_times": {"this_property": ["Our DFT code, r²SCAN single point with Bader charges (16 atoms, 676 k-points): 57 s on 16 vCPUs (Intel Xeon)."]}}